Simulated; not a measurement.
{"series": "W on In in In₂O₃", "what_changes": "the dopant's concentration, and with it the shape of its ordered array", "about": "These values are gathered from the members' own records, and the series may have further members that aren't given here. A pair of members is compared in the methods that have both. The methods disagree on it if two put it in opposite orders, each by more than any stated margin, and it's otherwise too close to tell if one is within that margin. Signs are counted likewise. A percentage is null where the mean size is within the margin. Agreement between methods doesn't show that they're right.", "quantities": [{"quantity": "free electrons for each dopant, with holes negative", "methods_and_checks": ["Plane-wave PAW calculations in VASP 6.6.1 (our patched build) of ordered supercells with the undoped lattice, on r²SCAN's structures (with rVV10 in a layered host), with no spin–orbit coupling. Our own script unfolds their bands onto the host's."], "members": [{"member": "1.56% of the In sites (4.8×10²⁰ cm⁻³)", "note": "It takes the site In 24d, beside 6 O. Another site or form lies close, and the other methods might prefer it. In r²SCAN, TASK and LAK it has a moment. In TASK its own states pin the Fermi level, so its carriers are a rough estimate, which is very sensitive to its bonds and the k-mesh.", "r²SCAN": 2.0, "TASK": 1.55, "LAK": 2.0}, {"member": "3.12% of the In sites (9.5×10²⁰ cm⁻³)", "note": "It takes the site In 24d, beside 6 O. Another site or form lies close, and the other methods might prefer it. In HSE06, r²SCAN, TASK and LAK it has a moment.", "HSE06": 1.0, "r²SCAN": 1.0, "TASK": 1.0, "LAK": 1.0}, {"member": "6.25% of the In sites (1.9×10²¹ cm⁻³)", "note": "It takes the site In 24d, beside 6 O. Another site or form lies close, and the other methods might prefer it. In HSE06, r²SCAN, TASK and LAK it has a moment. In TASK it mixes so much with the band that its mass is rough.", "HSE06": 1.0, "r²SCAN": 1.0, "TASK": 1.0, "LAK": 1.0}], "agreement": {"margin": 0.15, "all methods": {"on_each_member's_sign": {"agree": 3, "disagree": 0}, "on_each_pair's_order": {"agree": 2, "disagree": 0, "too_close_to_tell": 1}}, "TASK against r²SCAN": {"on_each_member's_sign": {"agree": 3, "disagree": 0}, "on_each_pair's_order": {"agree": 2, "disagree": 0, "too_close_to_tell": 1}, "mean_difference": -0.15, "mean_absolute_difference_as_percent_of_the_mean_size": 11.2, "mean_absolute_difference_in_changes_between_members_as_percent_of_their_mean_size": 45.0}, "LAK against r²SCAN": {"on_each_member's_sign": {"agree": 3, "disagree": 0}, "on_each_pair's_order": {"agree": 2, "disagree": 0, "too_close_to_tell": 1}, "mean_difference": 0.0, "mean_absolute_difference_as_percent_of_the_mean_size": 0.0, "mean_absolute_difference_in_changes_between_members_as_percent_of_their_mean_size": 0.0}, "HSE06 against r²SCAN": {"on_each_member's_sign": {"agree": 2, "disagree": 0}, "on_each_pair's_order": {"agree": 0, "disagree": 0, "too_close_to_tell": 1}, "mean_difference": 0.0, "mean_absolute_difference_as_percent_of_the_mean_size": 0.0, "mean_absolute_difference_in_changes_between_members_as_percent_of_their_mean_size": null}}}, {"quantity": "the change in the gap between the host's band edges, at the undoped lattice, in eV", "methods_and_checks": ["Plane-wave PAW calculations in VASP 6.6.1 (our patched build) of ordered supercells with the undoped lattice, on r²SCAN's structures (with rVV10 in a layered host), with no spin–orbit coupling. Our own script unfolds their bands onto the host's. None of these functionals has the carriers' dynamical screening, which narrows a real doped crystal's gap, and only the hybrid has part of their exchange. The gap's narrowing by carriers missed our check: for Si in β-Ga₂O₃ and Zn in GaAs, HSE06 gave only about 12% of that inferred from measurements, and the meta-GGAs about 5%. For 11 isovalent dopants in tetrahedral hosts and In₂O₃, HSE06's change of gap, with the lattice free, always had the measured sign, and a median error of 0.02 eV, or 18% (15 to 34% in the meta-GGAs). It missed our check on the differences between one host's dopants. The array's shape matters. For 147 dopants in two shapes of cell, scaled to one concentration, r²SCAN's change of gap differed by a median of 0.012 eV (28% of it), and for one in ten by over 0.04 eV, or more than its own size. The edges are the host's own, at 0.19 of the way from Γ to H and at Γ, and each is the mean of any states that the dopant splits, at one k-point of the cell. Its own states, a split-off one or another valley may lie further into the gap."], "members": [{"member": "1.56% of the In sites (4.8×10²⁰ cm⁻³)", "note": "It takes the site In 24d, beside 6 O. Another site or form lies close, and the other methods might prefer it. In r²SCAN, TASK and LAK it has a moment. In TASK its own states pin the Fermi level, so its carriers are a rough estimate, which is very sensitive to its bonds and the k-mesh.", "r²SCAN": 0.01, "TASK": 0.003, "LAK": 0.011}, {"member": "3.12% of the In sites (9.5×10²⁰ cm⁻³)", "note": "It takes the site In 24d, beside 6 O. Another site or form lies close, and the other methods might prefer it. In HSE06, r²SCAN, TASK and LAK it has a moment.", "HSE06": -0.026, "r²SCAN": 0.062, "TASK": 0.028, "LAK": 0.07}, {"member": "6.25% of the In sites (1.9×10²¹ cm⁻³)", "note": "It takes the site In 24d, beside 6 O. Another site or form lies close, and the other methods might prefer it. In HSE06, r²SCAN, TASK and LAK it has a moment. In TASK it mixes so much with the band that its mass is rough.", "HSE06": -0.019, "r²SCAN": 0.163, "TASK": 0.098, "LAK": 0.17}], "agreement": {"margin": 0.01, "all methods": {"on_each_member's_sign": {"agree": 0, "disagree": 2, "too_close_to_tell": 1}, "on_each_pair's_order": {"agree": 2, "disagree": 0, "too_close_to_tell": 1}}, "TASK against r²SCAN": {"on_each_member's_sign": {"agree": 2, "disagree": 0, "too_close_to_tell": 1}, "on_each_pair's_order": {"agree": 3, "disagree": 0}, "mean_difference": -0.0353, "mean_absolute_difference_as_percent_of_the_mean_size": 45.1, "mean_absolute_difference_in_changes_between_members_as_percent_of_their_mean_size": 37.9}, "LAK against r²SCAN": {"on_each_member's_sign": {"agree": 2, "disagree": 0, "too_close_to_tell": 1}, "on_each_pair's_order": {"agree": 3, "disagree": 0}, "mean_difference": 0.00533, "mean_absolute_difference_as_percent_of_the_mean_size": 6.8, "mean_absolute_difference_in_changes_between_members_as_percent_of_their_mean_size": 4.6}, "HSE06 against r²SCAN": {"on_each_member's_sign": {"agree": 0, "disagree": 2}, "on_each_pair's_order": {"agree": 0, "disagree": 0, "too_close_to_tell": 1}, "mean_difference": -0.135, "mean_absolute_difference_as_percent_of_the_mean_size": 120.0, "mean_absolute_difference_in_changes_between_members_as_percent_of_their_mean_size": 93.1}}}, {"quantity": "the change in the gap once the lattice is free, in eV", "methods_and_checks": ["Plane-wave PAW calculations in VASP 6.6.1 (our patched build) of ordered supercells with the undoped lattice, on r²SCAN's structures (with rVV10 in a layered host), with no spin–orbit coupling. Our own script unfolds their bands onto the host's. None of these functionals has the carriers' dynamical screening, which narrows a real doped crystal's gap, and only the hybrid has part of their exchange. The gap's narrowing by carriers missed our check: for Si in β-Ga₂O₃ and Zn in GaAs, HSE06 gave only about 12% of that inferred from measurements, and the meta-GGAs about 5%. For 11 isovalent dopants in tetrahedral hosts and In₂O₃, HSE06's change of gap, with the lattice free, always had the measured sign, and a median error of 0.02 eV, or 18% (15 to 34% in the meta-GGAs). It missed our check on the differences between one host's dopants. The array's shape matters. For 147 dopants in two shapes of cell, scaled to one concentration, r²SCAN's change of gap differed by a median of 0.012 eV (28% of it), and for one in ten by over 0.04 eV, or more than its own size. The edges are the host's own, at 0.19 of the way from Γ to H and at Γ, and each is the mean of any states that the dopant splits, at one k-point of the cell. Its own states, a split-off one or another valley may lie further into the gap. To that is added the undoped host's change of gap, in r²SCAN, under the strain that would free the doped cell."], "members": [{"member": "1.56% of the In sites (4.8×10²⁰ cm⁻³)", "note": "It takes the site In 24d, beside 6 O. Another site or form lies close, and the other methods might prefer it. In r²SCAN, TASK and LAK it has a moment. In TASK its own states pin the Fermi level, so its carriers are a rough estimate, which is very sensitive to its bonds and the k-mesh.", "r²SCAN": -0.011, "TASK": -0.018, "LAK": -0.01}, {"member": "3.12% of the In sites (9.5×10²⁰ cm⁻³)", "note": "It takes the site In 24d, beside 6 O. Another site or form lies close, and the other methods might prefer it. In HSE06, r²SCAN, TASK and LAK it has a moment.", "HSE06": -0.038, "r²SCAN": 0.049, "TASK": 0.016, "LAK": 0.057}, {"member": "6.25% of the In sites (1.9×10²¹ cm⁻³)", "note": "It takes the site In 24d, beside 6 O. Another site or form lies close, and the other methods might prefer it. In HSE06, r²SCAN, TASK and LAK it has a moment. In TASK it mixes so much with the band that its mass is rough.", "HSE06": -0.041, "r²SCAN": 0.141, "TASK": 0.076, "LAK": 0.148}], "agreement": {"margin": 0.01, "all methods": {"on_each_member's_sign": {"agree": 0, "disagree": 2, "too_close_to_tell": 1}, "on_each_pair's_order": {"agree": 2, "disagree": 0, "too_close_to_tell": 1}}, "TASK against r²SCAN": {"on_each_member's_sign": {"agree": 3, "disagree": 0}, "on_each_pair's_order": {"agree": 3, "disagree": 0}, "mean_difference": -0.035, "mean_absolute_difference_as_percent_of_the_mean_size": 52.2, "mean_absolute_difference_in_changes_between_members_as_percent_of_their_mean_size": 38.2}, "LAK against r²SCAN": {"on_each_member's_sign": {"agree": 2, "disagree": 0, "too_close_to_tell": 1}, "on_each_pair's_order": {"agree": 3, "disagree": 0}, "mean_difference": 0.00533, "mean_absolute_difference_as_percent_of_the_mean_size": 8.0, "mean_absolute_difference_in_changes_between_members_as_percent_of_their_mean_size": 4.6}, "HSE06 against r²SCAN": {"on_each_member's_sign": {"agree": 0, "disagree": 2}, "on_each_pair's_order": {"agree": 0, "disagree": 0, "too_close_to_tell": 1}, "mean_difference": -0.135, "mean_absolute_difference_as_percent_of_the_mean_size": 141.6, "mean_absolute_difference_in_changes_between_members_as_percent_of_their_mean_size": 103.3}}}, {"quantity": "the Fermi level's depth into the conduction band, in eV", "methods_and_checks": ["Plane-wave PAW calculations in VASP 6.6.1 (our patched build) of ordered supercells with the undoped lattice, on r²SCAN's structures (with rVV10 in a layered host), with no spin–orbit coupling. Our own script unfolds their bands onto the host's. The rise of the absorption edge, or of the Fermi level over the valence edge, missed our check: for 10 donors in oxides and GaN, HSE06's was always above the measured one, by a median of 0.24 eV, or 82%, and the meta-GGAs' by 0.23 to 0.29 eV. It had the right order in 39 of the 41 pairs of one lab's samples that differ by over 0.05 eV. Between two shapes of cell, for 120 donors and acceptors in r²SCAN, the dopant's effect on the Fermi level differed by a median of 0.006 eV (2% of its depth), and for one in ten by over 0.04 eV (9%). Its effect on the mass differed by under 4% of the mass for nine in ten."], "members": [{"member": "1.56% of the In sites (4.8×10²⁰ cm⁻³)", "note": "It takes the site In 24d, beside 6 O. Another site or form lies close, and the other methods might prefer it. In r²SCAN, TASK and LAK it has a moment. In TASK its own states pin the Fermi level, so its carriers are a rough estimate, which is very sensitive to its bonds and the k-mesh.", "r²SCAN": 1.187, "TASK": 0.959, "LAK": 1.152}, {"member": "3.12% of the In sites (9.5×10²⁰ cm⁻³)", "note": "It takes the site In 24d, beside 6 O. Another site or form lies close, and the other methods might prefer it. In HSE06, r²SCAN, TASK and LAK it has a moment.", "HSE06": 1.203, "r²SCAN": 1.182, "TASK": 1.093, "LAK": 1.144}, {"member": "6.25% of the In sites (1.9×10²¹ cm⁻³)", "note": "It takes the site In 24d, beside 6 O. Another site or form lies close, and the other methods might prefer it. In HSE06, r²SCAN, TASK and LAK it has a moment. In TASK it mixes so much with the band that its mass is rough.", "HSE06": 1.7, "r²SCAN": 1.624, "TASK": 1.493, "LAK": 1.583}], "agreement": {"margin": 0.03, "all methods": {"on_each_member's_sign": {"agree": 3, "disagree": 0}, "on_each_pair's_order": {"agree": 2, "disagree": 0, "too_close_to_tell": 1}}, "TASK against r²SCAN": {"on_each_member's_sign": {"agree": 3, "disagree": 0}, "on_each_pair's_order": {"agree": 2, "disagree": 0, "too_close_to_tell": 1}, "mean_difference": -0.149, "mean_absolute_difference_as_percent_of_the_mean_size": 11.2, "mean_absolute_difference_in_changes_between_members_as_percent_of_their_mean_size": 31.4}, "LAK against r²SCAN": {"on_each_member's_sign": {"agree": 3, "disagree": 0}, "on_each_pair's_order": {"agree": 2, "disagree": 0, "too_close_to_tell": 1}, "mean_difference": -0.038, "mean_absolute_difference_as_percent_of_the_mean_size": 2.9, "mean_absolute_difference_in_changes_between_members_as_percent_of_their_mean_size": 1.4}, "HSE06 against r²SCAN": {"on_each_member's_sign": {"agree": 2, "disagree": 0}, "on_each_pair's_order": {"agree": 1, "disagree": 0}, "mean_difference": 0.0485, "mean_absolute_difference_as_percent_of_the_mean_size": 3.5, "mean_absolute_difference_in_changes_between_members_as_percent_of_their_mean_size": 12.4}}}, {"quantity": "the electrons' optical mass, in free electron masses", "methods_and_checks": ["Plane-wave PAW calculations in VASP 6.6.1 (our patched build) of ordered supercells with the undoped lattice, on r²SCAN's structures (with rVV10 in a layered host), with no spin–orbit coupling. Our own script unfolds their bands onto the host's. The masses missed our check against measured plasma energies: for 10 pairs of host and dopant, HSE06's median error was 32%, and the meta-GGAs' 19 to 34%. In HSE06, Mo in In₂O₃ got no mass, and counts as a miss. P in Ge was within 1%, Sn in In₂O₃ about 10% too light, C in GaAs 45% too heavy, and Nb in SrTiO₃ 65% too light. Two labs' masses for Al in ZnO themselves differ by a factor of 1.8. Between two shapes of cell, for 120 donors and acceptors in r²SCAN, the dopant's effect on the Fermi level differed by a median of 0.006 eV (2% of its depth), and for one in ten by over 0.04 eV (9%). Its effect on the mass differed by under 4% of the mass for nine in ten."], "members": [{"member": "1.56% of the In sites (4.8×10²⁰ cm⁻³)", "note": "It takes the site In 24d, beside 6 O. Another site or form lies close, and the other methods might prefer it. In r²SCAN, TASK and LAK it has a moment. In TASK its own states pin the Fermi level, so its carriers are a rough estimate, which is very sensitive to its bonds and the k-mesh.", "r²SCAN": 0.397, "TASK": 0.387, "LAK": 0.402}, {"member": "3.12% of the In sites (9.5×10²⁰ cm⁻³)", "note": "It takes the site In 24d, beside 6 O. Another site or form lies close, and the other methods might prefer it. In HSE06, r²SCAN, TASK and LAK it has a moment.", "HSE06": 0.38, "r²SCAN": 0.417, "TASK": 0.407, "LAK": 0.408}, {"member": "6.25% of the In sites (1.9×10²¹ cm⁻³)", "note": "It takes the site In 24d, beside 6 O. Another site or form lies close, and the other methods might prefer it. In HSE06, r²SCAN, TASK and LAK it has a moment. In TASK it mixes so much with the band that its mass is rough.", "HSE06": 0.45, "r²SCAN": 0.512, "TASK": 0.546, "LAK": 0.497}], "agreement": {"margin": 0.04, "all methods": {"on_each_member's_sign": {"agree": 3, "disagree": 0}, "on_each_pair's_order": {"agree": 2, "disagree": 0, "too_close_to_tell": 1}}, "TASK against r²SCAN": {"on_each_member's_sign": {"agree": 3, "disagree": 0}, "on_each_pair's_order": {"agree": 2, "disagree": 0, "too_close_to_tell": 1}, "mean_difference": 0.00467, "mean_absolute_difference_as_percent_of_the_mean_size": 4.1, "mean_absolute_difference_in_changes_between_members_as_percent_of_their_mean_size": 38.3}, "LAK against r²SCAN": {"on_each_member's_sign": {"agree": 3, "disagree": 0}, "on_each_pair's_order": {"agree": 2, "disagree": 0, "too_close_to_tell": 1}, "mean_difference": -0.00633, "mean_absolute_difference_as_percent_of_the_mean_size": 2.2, "mean_absolute_difference_in_changes_between_members_as_percent_of_their_mean_size": 17.4}, "HSE06 against r²SCAN": {"on_each_member's_sign": {"agree": 2, "disagree": 0}, "on_each_pair's_order": {"agree": 1, "disagree": 0}, "mean_difference": -0.0495, "mean_absolute_difference_as_percent_of_the_mean_size": 10.7, "mean_absolute_difference_in_changes_between_members_as_percent_of_their_mean_size": 26.3}}}, {"quantity": "the electrons' optical mass over that of the undoped host's rigid bands with as many, less one, in %", "methods_and_checks": ["Plane-wave PAW calculations in VASP 6.6.1 (our patched build) of ordered supercells with the undoped lattice, on r²SCAN's structures (with rVV10 in a layered host), with no spin–orbit coupling. Our own script unfolds their bands onto the host's. Between two shapes of cell, for 120 donors and acceptors in r²SCAN, the dopant's effect on the Fermi level differed by a median of 0.006 eV (2% of its depth), and for one in ten by over 0.04 eV (9%). Its effect on the mass differed by under 4% of the mass for nine in ten."], "members": [{"member": "1.56% of the In sites (4.8×10²⁰ cm⁻³)", "note": "It takes the site In 24d, beside 6 O. Another site or form lies close, and the other methods might prefer it. In r²SCAN, TASK and LAK it has a moment. In TASK its own states pin the Fermi level, so its carriers are a rough estimate, which is very sensitive to its bonds and the k-mesh.", "r²SCAN": 2.0, "TASK": 3.0, "LAK": 3.0}, {"member": "3.12% of the In sites (9.5×10²⁰ cm⁻³)", "note": "It takes the site In 24d, beside 6 O. Another site or form lies close, and the other methods might prefer it. In HSE06, r²SCAN, TASK and LAK it has a moment.", "HSE06": 1.0, "r²SCAN": 7.0, "TASK": 3.0, "LAK": 4.0}, {"member": "6.25% of the In sites (1.9×10²¹ cm⁻³)", "note": "It takes the site In 24d, beside 6 O. Another site or form lies close, and the other methods might prefer it. In HSE06, r²SCAN, TASK and LAK it has a moment. In TASK it mixes so much with the band that its mass is rough.", "HSE06": 2.0, "r²SCAN": 11.0, "TASK": 19.0, "LAK": 8.0}], "agreement": {"margin": 8.0, "all methods": {"on_each_member's_sign": {"agree": 0, "disagree": 0, "too_close_to_tell": 3}, "on_each_pair's_order": {"agree": 0, "disagree": 0, "too_close_to_tell": 3}}, "TASK against r²SCAN": {"on_each_member's_sign": {"agree": 1, "disagree": 0, "too_close_to_tell": 2}, "on_each_pair's_order": {"agree": 1, "disagree": 0, "too_close_to_tell": 2}, "mean_difference": 1.67, "mean_absolute_difference_as_percent_of_the_mean_size": null, "mean_absolute_difference_in_changes_between_members_as_percent_of_their_mean_size": null}, "LAK against r²SCAN": {"on_each_member's_sign": {"agree": 0, "disagree": 0, "too_close_to_tell": 3}, "on_each_pair's_order": {"agree": 0, "disagree": 0, "too_close_to_tell": 3}, "mean_difference": -1.67, "mean_absolute_difference_as_percent_of_the_mean_size": null, "mean_absolute_difference_in_changes_between_members_as_percent_of_their_mean_size": null}, "HSE06 against r²SCAN": {"on_each_member's_sign": {"agree": 0, "disagree": 0, "too_close_to_tell": 2}, "on_each_pair's_order": {"agree": 0, "disagree": 0, "too_close_to_tell": 1}, "mean_difference": -7.5, "mean_absolute_difference_as_percent_of_the_mean_size": 83.3, "mean_absolute_difference_in_changes_between_members_as_percent_of_their_mean_size": null}}}, {"quantity": "the rise of the vertical absorption edge with electrons, at the undoped lattice, in eV", "methods_and_checks": ["Plane-wave PAW calculations in VASP 6.6.1 (our patched build) of ordered supercells with the undoped lattice, on r²SCAN's structures (with rVV10 in a layered host), with no spin–orbit coupling. Our own script unfolds their bands onto the host's. None of these functionals has the carriers' dynamical screening, which narrows a real doped crystal's gap, and only the hybrid has part of their exchange. The rise of the absorption edge, or of the Fermi level over the valence edge, missed our check: for 10 donors in oxides and GaN, HSE06's was always above the measured one, by a median of 0.24 eV, or 82%, and the meta-GGAs' by 0.23 to 0.29 eV. It had the right order in 39 of the 41 pairs of one lab's samples that differ by over 0.05 eV."], "members": [{"member": "1.56% of the In sites (4.8×10²⁰ cm⁻³)", "note": "It takes the site In 24d, beside 6 O. Another site or form lies close, and the other methods might prefer it. In r²SCAN, TASK and LAK it has a moment. In TASK its own states pin the Fermi level, so its carriers are a rough estimate, which is very sensitive to its bonds and the k-mesh.", "r²SCAN": 1.207, "TASK": 0.972, "LAK": 1.172}, {"member": "3.12% of the In sites (9.5×10²⁰ cm⁻³)", "note": "It takes the site In 24d, beside 6 O. Another site or form lies close, and the other methods might prefer it. In HSE06, r²SCAN, TASK and LAK it has a moment.", "HSE06": 1.176, "r²SCAN": 1.248, "TASK": 1.132, "LAK": 1.216}, {"member": "6.25% of the In sites (1.9×10²¹ cm⁻³)", "note": "It takes the site In 24d, beside 6 O. Another site or form lies close, and the other methods might prefer it. In HSE06, r²SCAN, TASK and LAK it has a moment. In TASK it mixes so much with the band that its mass is rough.", "HSE06": 1.698, "r²SCAN": 1.798, "TASK": 1.609, "LAK": 1.763}], "agreement": {"margin": 0.03, "all methods": {"on_each_member's_sign": {"agree": 3, "disagree": 0}, "on_each_pair's_order": {"agree": 3, "disagree": 0}}, "TASK against r²SCAN": {"on_each_member's_sign": {"agree": 3, "disagree": 0}, "on_each_pair's_order": {"agree": 3, "disagree": 0}, "mean_difference": -0.18, "mean_absolute_difference_as_percent_of_the_mean_size": 12.7, "mean_absolute_difference_in_changes_between_members_as_percent_of_their_mean_size": 20.1}, "LAK against r²SCAN": {"on_each_member's_sign": {"agree": 3, "disagree": 0}, "on_each_pair's_order": {"agree": 3, "disagree": 0}, "mean_difference": -0.034, "mean_absolute_difference_as_percent_of_the_mean_size": 2.4, "mean_absolute_difference_in_changes_between_members_as_percent_of_their_mean_size": 0.5}, "HSE06 against r²SCAN": {"on_each_member's_sign": {"agree": 2, "disagree": 0}, "on_each_pair's_order": {"agree": 1, "disagree": 0}, "mean_difference": -0.086, "mean_absolute_difference_as_percent_of_the_mean_size": 5.6, "mean_absolute_difference_in_changes_between_members_as_percent_of_their_mean_size": 5.1}}}, {"quantity": "the lattice's mean linear strain over the dopants' density, in Å³", "methods_and_checks": ["r²SCAN in VASP 6.6.1 (our patched build): the stress of an ordered supercell, relaxed at the undoped lattice, over the host's stiffness. Against measured lattices, for 17 dopants in Si, Ge, diamond, GaAs, GaSb and two oxides, the median error in the strain over the dopants' density was 0.25 Å³, or 9%, with every sign right, which passed our check. In those oxides, Nb's in SrTiO₃ was 1% too large, and Sn's in In₂O₃ 37% too small. It has no layered host."], "members": [{"member": "1.56% of the In sites (4.8×10²⁰ cm⁻³)", "note": "It takes the site In 24d, beside 6 O. Another site or form lies close, and the other methods might prefer it. In r²SCAN, TASK and LAK it has a moment. In TASK its own states pin the Fermi level, so its carriers are a rough estimate, which is very sensitive to its bonds and the k-mesh.", "r²SCAN": 2.6}, {"member": "3.12% of the In sites (9.5×10²⁰ cm⁻³)", "note": "It takes the site In 24d, beside 6 O. Another site or form lies close, and the other methods might prefer it. In HSE06, r²SCAN, TASK and LAK it has a moment.", "r²SCAN": 0.78}, {"member": "6.25% of the In sites (1.9×10²¹ cm⁻³)", "note": "It takes the site In 24d, beside 6 O. Another site or form lies close, and the other methods might prefer it. In HSE06, r²SCAN, TASK and LAK it has a moment. In TASK it mixes so much with the band that its mass is rough.", "r²SCAN": 0.67}]}]}